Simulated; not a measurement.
{"formula": "ZnMn2GeO6", "space_group": "R3", "property": "infrared spectrum", "method": {"name": "r²SCAN+U (U = 1.7 eV on Mn), from the harmonic vibrations at Γ and the Born charges, with those charges from Berry phases, and with the electronic permittivity in HSE06", "program": "dft", "known_error": "In our tests of r²SCAN on 200 measured infrared and Raman lines of 41 crystals, half of the frequencies were within 1.6% and nine in ten within 7%, soft ones worst, but no intensity was compared with a measurement; none of those tests was on a magnet."}, "notes": ["In our tests HSE06's electronic permittivity was 5% below the measured one in MnO, and 7 to 25% below PBEsol+U's in four oxides.", "By symmetry, the optical modes are 9A + 9E, seen in both Raman and infrared spectra.", "Only a few kinds of bond are examined in naming a mode's motion, so it may also stretch others.", "The lines are at their harmonic, transverse frequencies. Stability away from Γ wasn't calculated. Intensities are areas, averaged over directions and for a mole of the formula as it's written. A relative one has the largest as 100. Brackets give the direction of the field that is absorbed. Only the main shares of the kinetic energy are given.", "The remaining notes are on the crystal's structure and ground state.", "In our tests on oxides, the gap in r²SCAN with a U missed measured ones by 0.5 eV on average, and was about as often too wide as too narrow.", "r²SCAN+U can choose the wrong magnetic order, or give one to a crystal that really has none."], "structure": {"cell": {"a": 5.006, "c": 14.034}, "sites": [["Zn", "3a", 0, 0, 0], ["Mn", "3a", 0, 0, 0.2114], ["Mn", "3a", 0, 0, 0.7312], ["Ge", "3a", 0, 0, 0.5273], ["O", "9b", 0.0116, 0.3789, 0.7954], ["O", "9b", 0.043, 0.6917, 0.2806]], "relaxed_in": "r²SCAN+U (U = 1.7 eV on Mn)", "starting_structure": "a calculated one from the Alexandria database"}, "values": {"infrared_active_lines": 18, "strongest_line_cm-1": 496, "its_intensity_km_per_mol": 3827, "total_intensity_km_per_mol": 7583, "highest_polar_longitudinal_frequency_cm-1": 676, "lines": [{"frequency_cm-1": 122, "symmetry": "A (∥ c)", "relative_intensity": 4, "raman_active": true, "kinetic_energy": "Zn 77%"}, {"frequency_cm-1": 189, "symmetry": "E (⊥ c)", "relative_intensity": 1, "raman_active": true, "kinetic_energy": "Zn 71%"}, {"frequency_cm-1": 193, "symmetry": "A (∥ c)", "relative_intensity": 10, "raman_active": true, "kinetic_energy": "Mn 61%, O 34%"}, {"frequency_cm-1": 216, "symmetry": "E (⊥ c)", "relative_intensity": 4, "raman_active": true, "kinetic_energy": "Mn 75%, Ge 17%"}, {"frequency_cm-1": 248, "symmetry": "A (∥ c)", "relative_intensity": 0, "raman_active": true, "kinetic_energy": "Ge 51%, Mn 45%"}, {"frequency_cm-1": 286, "symmetry": "E (⊥ c)", "relative_intensity": 0, "raman_active": true, "kinetic_energy": "O 84%"}, {"frequency_cm-1": 338, "symmetry": "E (⊥ c)", "relative_intensity": 35, "raman_active": true, "kinetic_energy": "O 69%, Ge 26%"}, {"frequency_cm-1": 384, "symmetry": "E (⊥ c)", "relative_intensity": 2, "raman_active": true, "kinetic_energy": "Mn 42%, O 35%, Ge 21%"}, {"frequency_cm-1": 387, "symmetry": "A (∥ c)", "relative_intensity": 0, "raman_active": true, "kinetic_energy": "O 68%, Mn 24%"}, {"frequency_cm-1": 410, "symmetry": "A (∥ c)", "relative_intensity": 0, "raman_active": true, "kinetic_energy": "O 97%"}, {"frequency_cm-1": 446, "symmetry": "E (⊥ c)", "relative_intensity": 5, "raman_active": true, "kinetic_energy": "O 93%", "motion": "stretches Mn–O and Ge–O"}, {"frequency_cm-1": 496, "symmetry": "E (⊥ c)", "relative_intensity": 100, "raman_active": true, "kinetic_energy": "O 74%, Mn 22%", "motion": "stretches Mn–O"}, {"frequency_cm-1": 531, "symmetry": "A (∥ c)", "relative_intensity": 14, "raman_active": true, "kinetic_energy": "O 88%", "motion": "stretches Ge–O and Mn–O"}, {"frequency_cm-1": 542, "symmetry": "E (⊥ c)", "relative_intensity": 0, "raman_active": true, "kinetic_energy": "O 98%", "motion": "stretches Mn–O"}, {"frequency_cm-1": 560, "symmetry": "A (∥ c)", "relative_intensity": 16, "raman_active": true, "kinetic_energy": "O 79%, Mn 17%", "motion": "stretches Mn–O"}, {"frequency_cm-1": 582, "symmetry": "A (∥ c)", "relative_intensity": 5, "raman_active": true, "kinetic_energy": "O 94%", "motion": "stretches Mn–O"}, {"frequency_cm-1": 648, "symmetry": "E (⊥ c)", "relative_intensity": 0, "raman_active": true, "kinetic_energy": "O 97%", "motion": "stretches Mn–O and Ge–O"}, {"frequency_cm-1": 662, "symmetry": "A (∥ c)", "relative_intensity": 0, "raman_active": true, "kinetic_energy": "O 99%", "motion": "stretches Ge–O"}]}, "ground_state": {"method": "r²SCAN+U", "program": "dft", "energy_above_hull_meV_per_atom": 43, "magnetic_order": "ferromagnetic"}, "notes_on_the_results": {"notes": ["The Born charges, as means over directions and each element's atoms, are 2.51 for Zn, 3.13 for Mn, 3.86 for Ge and −2.11 for O. A line's dipole needn't follow from the mean Born charges, since their principal values run from 2.66 to 3.97 for Mn, from 2.39 to 4.59 for Ge and from −3.16 to −1.18 for O.", "The remaining notes are on the crystal's structure and ground state.", "The gap depends on the magnetic order: on the k-points of the final runs in r²SCAN+U, an order with opposed spins at +0.6 meV per Mn has a gap about 0.4 eV wider than the given order's."]}, "run_times": {"this_property": ["r²SCAN+U finite-difference Γ-point phonons with their ground state (10 atoms, 6×6×6 k-mesh, spin-polarised): 4.1 min on 16 vCPUs (Intel Xeon).", "r²SCAN+U single point with Berry-phase polarisation, 21 runs (10 atoms, 8×8×8 k-mesh, spin-polarised): 13 s to 2.1 min each on 16 vCPUs, summing to 14 min.", "HSE06 single point (10 atoms, 98 k-points, spin-polarised): 29 s on 16 vCPUs (Intel Xeon).", "HSE06 DFPT permittivity and Born charges with their ground state (10 atoms, 98 k-points, further k-points of its own for the field's response, spin-polarised): 4.3 min on 32 vCPUs (Intel Xeon).", "Together these used 7.2 vCPU-hours."]}}